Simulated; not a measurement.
{"formula": "Sr2BiMnS5", "space_group": "Cmc2_1", "property": "effective masses", "method": {"name": "r²SCAN without spin–orbit coupling or phonons, as the bare bands' conductivity masses, averaged over each edge's carriers at 300 K", "program": "The DFT code and BoltzTraP2 26.3.1", "known_error": "We have no test on magnets or on bands as narrow as its holes', whose masses depend strongly on the functional, and whose real carriers often hop as small polarons."}, "notes": ["A carrier's mass is the harmonic mean over directions.", "The distance to the next band is the least at one k-point, among the states within 0.1 eV of the edge.", "The masses are averaged over magnetic domains.", "The moments are held in their order, which a real crystal may have lost at 300 K. Another order, even of nearly the same energy, can halve or double a heavy mass.", "The remaining notes are on the crystal's structure and ground state.", "Without spin–orbit coupling, the gap in r²SCAN of a compound of Pb, Bi or Po can be far wider than the real one, as it is in PbTe and Bi₂Te₃.", "r²SCAN can choose the wrong magnetic order, or give one to a crystal that really has none."], "caution": "Some of these results are doubtful; see the notes after them.", "values": {"electron_mass_mₑ": 2.1, "electron_masses_by_direction_mₑ": {"along c": 1.4, "along a": 1.9, "along b": 7.1}, "electron_density_of_states_mass_mₑ": 2.4, "effective_density_of_conduction_states_at_300_K_per_cm3": 9.5e+19, "distance_to_the_next_conduction_band_of_its_spin_eV": 0.18, "hole_mass_mₑ": 5.7, "hole_masses_by_direction_mₑ": {"along a": 3.1, "along c": 7.2, "along b": 16}, "hole_density_of_states_mass_mₑ": 7.1, "effective_density_of_valence_states_at_300_K_per_cm3": 4.7e+20, "distance_to_the_next_valence_band_of_its_spin_eV": 0.0}, "structure": {"cell": {"a": 4.078, "b": 17.623, "c": 12.316}, "sites": [["Sr", "4a", 0, 0.1162, 0], ["Sr", "4a", 0, 0.1253, 0.3491], ["Bi", "4a", 0, 0.1978, 0.6526], ["Mn", "4a", 0, 0.4538, 0.2583], ["S", "4a", 0, 0.0152, 0.6784], ["S", "4a", 0, 0.2942, 1.0001], ["S", "4a", 0, 0.3278, 0.3187], ["S", "4a", 0, 0.3436, 0.6739], ["S", "4a", 0, 0.4948, 0.9222]], "relaxed_in": "r²SCAN", "starting_structure": "a calculated one from the Alexandria database"}, "ground_state": {"method": "r²SCAN", "program": "dft", "energy_above_hull_meV_per_atom": 50, "magnetic_order": "antiferromagnetic"}, "notes_on_the_results": {"notes": ["The gap of these bands, 0.19 eV, is well under HSE06's, 0.68, but HSE06 can overstate the gaps of such compounds, so either may be the nearer.", "The real crystal may be a metal, without these band edges.", "The magnetic cell is twice as large as the crystal's primitive cell. That folds the bands, so the next band can be the same one, brought from another wavevector.", "The remaining notes are on the crystal's structure and ground state.", "Against the structure on which the magnetic orders were first compared, the lowest one's relaxation shifts atoms by up to 0.09 Å.", "The ground state's band edges weren't searched for again with spin–orbit coupling, so its gap with that may be too wide."]}, "run_times": {"this_property": ["r²SCAN single point with band energies, 9 runs (36 atoms, 96 k-points, spin-polarised): from 93 s (bands at 1 k-point) to 8.7 min (bands at 253 k-points) on 16 vCPUs (AMD EPYC), summing to 57 min.", "BoltzTraP2, band interpolation and Boltzmann transport (36 atoms, 14 bands, 587 irreducible k-points): 15 s on 4 vCPUs (Intel Xeon).", "Together these used 15 vCPU-hours."]}}